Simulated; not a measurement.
{"material": "amorphous Al₈₃Nb₁₇ oxide", "family": "optical oxide films and glasses", "design": {"base": "Al", "second": "Nb", "second_percent": 17, "third": null, "third_percent": 0, "fourth": null, "fourth_percent": 0}, "nominal_atomic_percent": {"Al": 31.09, "Nb": 6.37, "O": 62.55}, "method": "One cell of this glass, which learned potentials quenched from the melt and DFT then relaxed. One cell's values scatter about the glass's. Springs kept the hot anions from pairing. So fast a quench leaves more disorder than a real glass has, and the composition may really crystallise or unmix. VASP then calculated the cells in r²SCAN+rVV10 at one k-point, without spin. A cell counts as relaxed if no force is over 0.15 eV/Å. A learned potential proposes how the ions follow a strain or a field, and directions in which it slides are pinned. That can leave one cell's modulus a fifth too high. The moduli are Voigt's averages, an upper bound. Neighbours are counted within 1.32 times the cation's usual distance to its three nearest anions, and their means are over the cations. The mean bond length averages each kind of bond's median. The formation energy is from the elements' crystals and molecules, whose runs had their own cutoff and k-meshes, with no correction. The electrons' responses are plain r²SCAN's. The spectrum is of independent electrons on a finer mesh, with the empty bands raised by HSE06's shift. Tauc's line is fitted where α is 30,000 to 200,000 per cm, and no gap is given where it ends well below the cells' lowest transitions. The index is at 633 nm, from ε∞ in a finite field, with that spectrum's dispersion.", "check_against_measurements": {"summary": "Against measurements on dense films and bulk glasses of oxides and oxynitrides, this method's mean error, and its root-mean-square error in a change, were: density 1% low and 5% (45 cases); Young's modulus 18% low and 21% (29 cases); index 1% high and 3% (34 cases); dielectric constant κ 3% low and 37% (76 cases); Tauc gap 13% low and 23% (31 cases, and 1 with no value). Over amorphous materials of all sorts, they were 1% high and 2% for 50 bond lengths, and 1% high and 13% for 53 coordination numbers. No formation energy or thermal conductivity was compared.", "properties": {"density": {"bar": "met", "least_change_taken_as_resolved": "12%"}, "Young's modulus": {"bar": "missed, with an error in a change of 21% (23% among films), against a bar of 11% and 64% for predicting no change", "least_change_taken_as_resolved": "26%"}, "refractive index": {"bar": "missed, with an error in a change of 4.1% among films, against a bar of 3.5% and 19% for predicting no change", "least_change_taken_as_resolved": "7%"}, "dielectric constant κ": {"bar": "missed, with an error in a change of 37% (45% among films), against a bar of 15% and 90% for predicting no change", "least_change_taken_as_resolved": "57%"}, "Tauc gap": {"bar": "missed, with an error in a change of 23%, against a bar of 9% and 39% for predicting no change", "least_change_taken_as_resolved": "26%"}, "mean bond length": {"bar": "missed, with an error in a change of 2.7% among films, against a bar of 2% and 22% for predicting no change", "least_change_taken_as_resolved": "4%"}, "mean coordination number": {"bar": "missed, with an error in a change of 13% (15% among films), against a bar of 10% and 69% for predicting no change", "least_change_taken_as_resolved": "17%"}}}, "atoms_in_the_cell": {"Al": 30, "Nb": 6, "O": 60}, "density_g_per_cm3": 3.671, "youngs_modulus_gpa": 155.616, "mean_coordination": 4.861, "mean_bond_length_angstrom": 1.849, "formation_energy_ev_per_atom": -3.15, "static_dielectric_constant": 11.432, "refractive_index": 1.831, "tauc_gap_ev": 4.818, "bulk_modulus_gpa": 133.526, "shear_modulus_gpa": 59.588, "electronic_dielectric_constant": 3.26, "hse06_gap_between_levels_at_gamma_ev": 4.512, "failures": [], "structure_from_the_learned_potential": {"cubic_cell_side_angstrom": 10.177, "positions_angstrom": {"Al": [[8.689, 9.241, 3.78], [3.995, 2.827, 4.187], [9.91, 7.906, 1.697], [5.149, 5.582, 5.249], [1.186, 9.888, 3.226], [5.085, 3.779, 2.089], [3.474, 6.227, 8.064], [2.94, 8.61, 5.414], [4.17, 9.252, 2.543], [1.242, 7.835, 9.239], [9.476, 4.634, 4.72], [1.248, 6.585, 3.624], [6.291, 1.106, 3.27], [0.77, 6.536, 6.51], [0.26, 9.607, 6.299], [4.755, 0.608, 0.107], [5.904, 8.344, 4.973], [6.697, 5.562, 7.389], [4.548, 6.263, 2.604], [2.559, 1.874, 1.474], [5.415, 7.646, 0.027], [7.291, 9.426, 0.736], [8.872, 1.465, 5.279], [2.361, 0.415, 7.994], [5.135, 9.094, 7.887], [1.172, 3.104, 3.666], [8.419, 6.531, 9.696], [5.98, 2.75, 6.153], [0.187, 0.161, 0.075], [8.277, 7.315, 6.342]], "Nb": [[2.598, 3.639, 6.985], [4.96, 3.44, 9.249], [2.084, 5.443, 1.052], [7.664, 4.291, 2.022], [9.961, 3.29, 0.115], [7.775, 0.999, 8.15]], "O": [[2.783, 9.195, 3.722], [3.962, 4.926, 1.184], [5.76, 9.357, 9.783], [1.924, 2.097, 7.726], [4.665, 7.434, 8.608], [7.152, 7.512, 0.211], [3.966, 0.107, 8.524], [2.768, 6.373, 2.761], [3.476, 0.138, 1.307], [6.236, 1.785, 8.867], [2.447, 7.006, 0.038], [9.4, 0.68, 6.903], [6.6, 2.926, 2.903], [8.383, 5.11, 3.472], [9.827, 7.59, 10.022], [0.999, 1.707, 0.269], [4.574, 4.493, 3.887], [5.497, 9.612, 3.693], [8.503, 4.972, 0.348], [1.689, 3.602, 1.889], [9.769, 2.877, 4.719], [5.851, 5.055, 8.773], [3.261, 4.549, 8.739], [9.087, 2.916, 1.728], [8.344, 8.821, 2.071], [4.612, 2.913, 7.272], [8.144, 6.356, 7.987], [7.884, 0.712, 3.984], [6.206, 0.551, 1.488], [4.003, 2.406, 2.508], [8.959, 2.581, 8.939], [0.103, 8.082, 3.492], [6.053, 3.419, 0.58], [1.897, 7.061, 7.813], [6.414, 4.459, 6.0], [1.837, 7.211, 5.238], [4.704, 7.786, 1.621], [1.198, 9.61, 8.973], [7.547, 2.073, 6.45], [9.336, 5.962, 5.801], [6.831, 9.676, 7.494], [4.549, 8.781, 6.165], [7.742, 8.4, 4.985], [6.41, 6.901, 6.276], [0.859, 4.749, 9.82], [1.192, 4.765, 6.857], [5.303, 1.869, 4.815], [10.128, 0.012, 4.615], [6.127, 5.438, 2.129], [8.596, 0.06, 9.837], [0.502, 6.283, 1.898], [2.008, 9.766, 6.439], [2.506, 2.984, 5.056], [1.552, 1.432, 3.001], [3.869, 5.512, 6.473], [0.671, 9.458, 1.519], [3.75, 2.208, 10.153], [5.041, 6.997, 4.169], [0.895, 4.886, 4.083], [9.856, 8.074, 6.835]]}}, "structure_relaxed_by_dft": {"cubic_cell_side_angstrom": 10.172, "positions_angstrom": {"Al": [[8.681, 9.243, 3.78], [3.991, 2.831, 4.179], [9.897, 7.912, 1.698], [5.145, 5.583, 5.254], [1.183, 9.885, 3.227], [5.081, 3.786, 2.078], [3.481, 6.212, 8.067], [2.948, 8.608, 5.422], [4.16, 9.24, 2.553], [1.247, 7.826, 9.233], [9.462, 4.636, 4.716], [1.235, 6.596, 3.634], [6.288, 1.103, 3.265], [0.769, 6.534, 6.515], [0.27, 9.602, 6.298], [4.744, 0.594, 0.117], [5.903, 8.342, 4.976], [6.698, 5.547, 7.381], [4.541, 6.255, 2.614], [2.549, 1.867, 1.469], [5.418, 7.626, 0.04], [7.286, 9.428, 0.735], [8.877, 1.463, 5.271], [2.367, 0.414, 7.997], [5.147, 9.087, 7.904], [1.159, 3.107, 3.655], [8.421, 6.529, 9.691], [5.979, 2.733, 6.136], [0.193, 0.157, 0.072], [8.273, 7.318, 6.349]], "Nb": [[2.58, 3.636, 6.975], [4.971, 3.409, 9.214], [2.074, 5.454, 1.072], [7.659, 4.283, 2.008], [9.978, 3.291, 0.128], [7.804, 0.99, 8.138]], "O": [[2.779, 9.191, 3.73], [3.948, 4.947, 1.213], [5.759, 9.345, 9.788], [1.92, 2.088, 7.725], [4.669, 7.426, 8.611], [7.158, 7.505, 0.222], [3.972, 0.11, 8.532], [2.757, 6.381, 2.774], [3.468, 0.139, 1.32], [6.256, 1.817, 8.823], [2.452, 7.005, 0.04], [9.411, 0.687, 6.905], [6.59, 2.922, 2.892], [8.385, 5.11, 3.452], [9.831, 7.585, 10.017], [1.013, 1.697, 0.271], [4.575, 4.497, 3.889], [5.494, 9.603, 3.689], [8.499, 4.963, 0.338], [1.652, 3.6, 1.863], [9.763, 2.881, 4.713], [5.83, 5.044, 8.756], [3.26, 4.527, 8.726], [9.081, 2.905, 1.736], [8.337, 8.827, 2.074], [4.593, 2.896, 7.229], [8.136, 6.355, 7.983], [7.879, 0.715, 3.982], [6.203, 0.562, 1.484], [3.98, 2.431, 2.498], [8.994, 2.556, 8.939], [0.102, 8.1, 3.494], [6.044, 3.42, 0.572], [1.906, 7.05, 7.812], [6.409, 4.445, 5.995], [1.832, 7.218, 5.242], [4.695, 7.782, 1.627], [1.206, 9.6, 8.97], [7.548, 2.059, 6.43], [9.335, 5.978, 5.782], [6.853, 9.648, 7.521], [4.558, 8.784, 6.176], [7.738, 8.406, 4.994], [6.405, 6.885, 6.266], [0.856, 4.765, 9.813], [1.175, 4.768, 6.854], [5.296, 1.856, 4.792], [10.122, 0.022, 4.62], [6.125, 5.44, 2.125], [8.596, 0.053, 9.831], [0.495, 6.297, 1.911], [2.016, 9.76, 6.442], [2.502, 2.997, 5.046], [1.546, 1.434, 2.999], [3.858, 5.5, 6.47], [0.674, 9.455, 1.518], [3.753, 2.207, 10.145], [5.026, 7.001, 4.177], [0.888, 4.888, 4.07], [9.854, 8.075, 6.848]]}}, "run_times": ["melt and quench on the learned potential PET-MAD-S 1.6 (with VASP's single points, to correct its pressure), 6 runs (96 to 102 atoms): 7,277 to 11,031 s each on 4 vCPUs (AMD EPYC).", "r²SCAN+rVV10 relaxation in VASP, 6 runs (96 to 102 atoms): 221 to 695 s each on 16 vCPUs (AMD EPYC, Intel Xeon).", "r²SCAN response to a field in VASP, 4 runs (96 to 102 atoms): 543 to 1,740 s each on 16 vCPUs (AMD EPYC, Intel Xeon).", "r²SCAN+rVV10 force constants in VASP, 4 runs (96 to 102 atoms): 363 to 715 s each on 16 vCPUs (AMD EPYC, Intel Xeon).", "r²SCAN+rVV10 elastic constants in VASP, 6 runs (96 to 102 atoms): 604 to 994 s each on 16 vCPUs (AMD EPYC, Intel Xeon).", "HSE06 levels in VASP, 4 runs (96 to 102 atoms): 122 to 198 s each on 16 vCPUs (AMD EPYC, Intel Xeon).", "r²SCAN optical spectrum in VASP, 4 runs (96 to 102 atoms): 455 to 905 s each on 16 vCPUs (AMD EPYC)."]}